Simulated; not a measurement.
{"formula": "HfZr5Al3", "space_group": "P6_3/mcm", "property": "electric field gradients and quadrupole couplings", "method": {"name": "r²SCAN", "program": "dft", "known_error": "In our tests on 74 crystals, 83 quadrupole couplings of various elements lay typically 10% from the measured ones, and within 25% four times in five, though small ones can be far off."}, "notes": ["The gradients are for atoms at rest. Vzz is the tensor's principal value of largest size. A coupling is the size of eQVzz/h, for the isotope's tabulated quadrupole moment Q (Stone, IAEA, INDC(NDS)-0833, 2021). A site's number counts its element's sites in the structure's order.", "Spin–orbit coupling is left out, which can move the gradients at and beside Hf. In our tests it moved some heavy elements' by next to nothing, and Bi's in Bi₂Se₃ by over half."], "caution": "Some of these results are doubtful; see the notes after them.", "values": {"sites": {"Hf": {"Vzz_1e21_V_per_m2": 1.07, "asymmetry": 0.0, "isotope": "177Hf", "quadrupole_coupling_size_MHz": 87.3, "highest_NQR_line_MHz": 18.7}, "Zr1": {"Vzz_1e21_V_per_m2": 2.86, "asymmetry": 0.0, "isotope": "91Zr", "quadrupole_coupling_size_MHz": 12.2, "highest_NQR_line_MHz": 3.66}, "Zr2": {"Vzz_1e21_V_per_m2": 4.47, "asymmetry": 0.1, "isotope": "91Zr", "quadrupole_coupling_size_MHz": 19.0, "highest_NQR_line_MHz": 5.69}, "Al": {"Vzz_1e21_V_per_m2": 0.65, "asymmetry": 0.5, "Vzz_axis": "along c (towards a neighbouring Zr)", "isotope": "27Al", "quadrupole_coupling_size_MHz": 2.31, "highest_NQR_line_MHz": 0.665}}}, "structure": {"cell": {"a": 8.462, "c": 5.928}, "sites": [["Hf", "2b", 0, 0, 0], ["Zr", "4d", "1/3", "2/3", 0], ["Zr", "6g", 0.3333, 0, 0.25], ["Al", "6g", 0.668, 0, 0.25]], "relaxed_in": "r²SCAN", "starting_structure": "a calculated one from the Alexandria database"}, "ground_state": {"method": "r²SCAN", "program": "dft", "energy_above_hull_meV_per_atom": 25, "magnetic_order": "none"}, "notes_on_the_results": {"notes": ["By Löwdin's projections, Al's p orbital along the axis of Vzz holds 0.82 electrons, and the two across it 0.86 each on average. These counts move charge from anions to cations, so they compare only between sites with like neighbours, and to about 0.03 electron. In our tests an imbalance of under 0.2 electron followed the gradient poorly.", "At Hf, Zr1 and Zr2, a coarser mesh of k-points may change the gradient by up to a quarter, or by 0.04 × 10²¹ V/m² where it is small."]}, "run_times": {"this_property": ["r²SCAN single point with electric field gradients, 2 runs (18 atoms): 9 s (324 k-points) and 17 s (704 k-points) on 16 vCPUs (AMD EPYC).", "r²SCAN single point (18 atoms, 324 k-points): 15 s on 16 vCPUs (AMD EPYC).", "Together these used 11 vCPU-minutes."]}}